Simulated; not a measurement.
{"formula": "Li3Y2BiSe6", "space_group": "C2/m", "property": "refractive index and optical absorption", "method": {"name": "r²SCAN by independent particles, moved to HSE06's gap, without excitons, local fields, phonons or spin–orbit coupling", "program": "dft", "known_error": "In our tests on 54 crystals with direct gaps over 1.2 eV, it missed the refractive index measured below the gap by 3% on average, while Abbe numbers were about a quarter too high, and absorption near the edge was often only half the measured."}, "notes": ["If p, d or f levels of Bi form a band edge, spin–orbit coupling mixes them, which can brighten a weak or forbidden transition, though not one that parity forbids, and can shrink the spread between polarisations.", "The onsets share the error of HSE06's gap. In our tests on 56 compounds of Tl, Pb or Bi, HSE06 without spin–orbit coupling missed the measured gap by 0.5 eV on average, and was usually too wide.", "Coordinates of k are in the reciprocal axes of the conventional cell.", "The remaining notes are on the crystal's structure and ground state.", "Without spin–orbit coupling, the gap in r²SCAN of a compound of Pb, Bi or Po can be far wider than the real one, as it is in PbTe and Bi₂Te₃.", "With spin–orbit coupling a gap in r²SCAN is usually too narrow, so it needn't be nearer the real one than the gap without."], "caution": "Some of these results are doubtful; see the notes after them.", "values": {"refractive_index_at_long_wavelengths": 2.69, "electronic_permittivity": 7.23, "refractive_index_at_589_nm": 2.93, "refractive_index_at_589_nm_by_polarisation": {"nearly perpendicular to the ab plane": 2.83, "along b": 2.97, "at 3° from a": 2.97}, "birefringence_at_long_wavelengths": 0.106, "birefringence_at_589_nm": 0.142, "abbe_number": 9.0, "onset_of_direct_absorption_at_1_per_μm_eV": 3.38, "onset_above_band_gap_eV": 0.48, "onset_of_direct_absorption_at_10_per_μm_eV": 3.48, "direct_absorption_at_589_nm_per_μm": 0, "efficiency_of_an_ideal_solar_cell_0.5_μm_thick_by_direct_absorption_percent": 1.6}, "structure": {"cell": {"a": 7.082, "b": 12.271, "c": 6.935, "beta": 109.9}, "sites": [["Li", "2a", 0, 0, 0], ["Li", "4g", 0, 0.3404, 0], ["Y", "4h", 0, 0.1674, 0.5], ["Bi", "2d", 0, 0.5, 0.5], ["Se", "4i", 0.2453, 0, 0.7548], ["Se", "8j", 0.2454, 0.1696, 0.2454]], "relaxed_in": "r²SCAN", "starting_structure": "a calculated one from the Alexandria database"}, "ground_state": {"method": "r²SCAN", "program": "dft", "energy_above_hull_meV_per_atom": 4, "magnetic_order": "none"}, "notes_on_the_results": {"notes": ["Every transition is moved up by 0.40 eV, which makes the least direct gap 3.21 eV, as in HSE06. The band gap in HSE06 is 2.90 eV, and without phonons nothing is absorbed between the two.", "The transition across r²SCAN's least direct gap, at the zone-boundary point k = (0, 1, 0), is forbidden or nearly so: its Kane energy 2|p|²/m is under 0.01 eV. The first transition at that point whose mean Kane energy is 1 eV or more lies 0.29 eV higher.", "Some polarisation reaches 1 per μm at 3.34 eV, and at 3.44 eV all of them do, a spread of 0.10 eV. The first polarisation lies along b and the last nearly perpendicular to the ab plane, 90° apart.", "Up to 10 eV, the mean ε₂, smoothed by 0.1 eV, has peaks of 19 at 4.4 eV and 7.9 at 6.2 eV.", "Sunlight (AM1.5G) offers 2.4 mA/cm² above the band gap of 2.90 eV, of which a film 500 nm thick on a mirror, with no reflection at its front, absorbs 0.7 by direct transitions. With only the radiative loss of a perfect absorber with that gap, a film's efficiency would be 1.6%. With so indirect a gap a real film also absorbs with a phonon's help, as silicon does, and could be far more efficient.", "Spin–orbit coupling, which is left out, narrows the least direct gap by 0.70 eV, and may move the onsets by as much. The Abbe number would be lower, with the edge so near to blue light. A solar cell's efficiency could be far from this one."]}, "run_times": {"this_property": ["HSE06 single point with band energies (12 atoms, 36 k-points, bands at 4 k-points): 51 s on 16 vCPUs (Intel Xeon).", "r²SCAN single point with independent-particle optics (12 atoms, 4×4×4 k-mesh, 134 bands, k·p interpolation between the k-points): 94 s on 4 vCPUs (Intel Xeon).", "r²SCAN single point with independent-particle optics (12 atoms, 4×4×4 k-mesh, 1 k-point for the optics, 34 empty bands): 26 s on 4 vCPUs (Intel Xeon).", "Together these used 22 vCPU-minutes."]}}